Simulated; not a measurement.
{"formula": "NbO2Br", "space_group": "Pnma", "property": "refractive index and optical absorption", "method": {"name": "r²SCAN+rVV10 by independent particles, moved to HSE06's gap, without excitons, local fields, phonons or spin–orbit coupling", "program": "dft", "known_error": "In our tests on 54 crystals with direct gaps over 1.2 eV, it missed the refractive index measured below the gap by 3% on average, while Abbe numbers were about a quarter too high, and absorption near the edge was often only half the measured."}, "notes": ["Local fields would lower the index and the absorption most for light polarised perpendicular to its layers. In our tests on four layered semiconductors, that index less the one within the layers was 0.2 to 0.6 too high, so a large birefringence may be half the real one, and a small one many times too small or of the wrong sign.", "The onsets share the error of HSE06's gap. In our tests on 25 oxides of early transition metals to which it gave 2 to 4 eV, HSE06 missed the measured gap, mostly an edge of absorption, by 0.4 eV on average, and was usually too wide.", "The remaining notes are on the crystal's structure and ground state.", "The gap in r²SCAN+rVV10 is typically 20 to 30% too narrow, by our tests."], "structure": {"cell": {"a": 19.38, "b": 3.678, "c": 3.883}, "sites": [["Nb", "4c", 0.0734, 0.25, 0.0374], ["O", "4c", 0.0814, 0.25, 0.4982], ["O", "4c", 0.4663, 0.25, 0.4846], ["Br", "4c", 0.3205, 0.25, 0.4943]], "relaxed_in": "r²SCAN+rVV10", "starting_structure": "a calculated one, made by putting other elements into a structure from the Materials Project or the Crystallography Open Database and relaxing it with the learned potential PET-OMat"}, "values": {"refractive_index_at_long_wavelengths": 2.3, "electronic_permittivity": 5.29, "refractive_index_at_589_nm": 2.43, "refractive_index_at_589_nm_by_polarisation": {"along a": 2.38, "along b": 2.46, "along c": 2.44}, "birefringence_at_long_wavelengths": 0.072, "birefringence_at_589_nm": 0.077, "abbe_number": 12, "onset_of_direct_absorption_at_1_per_μm_eV": 2.98, "onset_above_band_gap_eV": 0.26, "onset_of_direct_absorption_at_10_per_μm_eV": 3.05, "direct_absorption_at_589_nm_per_μm": 0, "efficiency_of_an_ideal_solar_cell_0.5_μm_thick_by_direct_absorption_percent": 4.6}, "ground_state": {"method": "r²SCAN+rVV10", "program": "dft", "energy_above_hull_meV_per_atom": 0, "magnetic_order": "none"}, "notes_on_the_results": {"notes": ["Every transition is moved up by 0.75 eV, which makes the least direct gap 2.83 eV, as in HSE06. The band gap in HSE06 is 2.72 eV, and without phonons nothing is absorbed between the two.", "The transition across r²SCAN+rVV10's least direct gap, at Γ, is forbidden or nearly so: its Kane energy 2|p|²/m is under 0.01 eV. The first transition at that point whose mean Kane energy is 1 eV or more lies 1.77 eV higher.", "Some polarisation reaches 1 per μm at 2.97 eV, and at 3.06 eV all of them do, a spread of 0.09 eV. By axis, it is first reached at 2.97 eV along a, 2.97 eV along b and 3.06 eV along c.", "Up to 10 eV, the mean ε₂, smoothed by 0.1 eV, has peaks of 7.1 at 5.6 eV, 7.4 at 6.4 eV and 6.7 at 7.2 eV.", "Sunlight (AM1.5G) offers 3.8 mA/cm² above the band gap of 2.72 eV, of which a film 500 nm thick on a mirror, with no reflection at its front, absorbs 2.1 by direct transitions. With only the radiative loss of a perfect absorber with that gap, a film's efficiency would be 4.6%."]}, "run_times": {"this_property": ["HSE06 single point with band energies (16 atoms, 30 k-points, bands at 7 k-points): 16 s on 16 vCPUs (Intel Xeon).", "r²SCAN+rVV10 single point with independent-particle optics (16 atoms, 60 k-points, 30-point k-mesh for the optics, 140 bands, k·p interpolation between the k-points): 95 s on 4 vCPUs (Intel Xeon).", "r²SCAN+rVV10 single point with independent-particle optics (16 atoms, 60 k-points, 1 k-point for the optics, 45 empty bands): 35 s on 4 vCPUs (Intel Xeon).", "Together these used 13 vCPU-minutes."]}}